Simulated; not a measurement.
{"formula": "Sc2CuZn16", "space_group": "R3m", "property": "relaxed structure and formation energy", "method": {"name": "r²SCAN", "program": "dft", "known_error": "On alloys and other crystals with few anions or none in our tests, it missed measured formation enthalpies by 0.05 eV per atom and volumes by 1.5% on average. Its competing phases and elements may have used any of our builds. Put on one zero, their energies agreed within 0.13 meV per atom in nine of ten, but about one magnetic run in fifty ended in another state."}, "notes": ["A learned potential took the relaxation's first steps, and DFT finished it. No distortion of lower symmetry was looked for, except any that an order of spins or orbitals brings, so the crystal may be unstable against one.", "The hull is built from a list of measured and predicted phases of these elements, in the same method. Most of those were relaxed by a learned potential and then loosely by DFT, which in a few left the potential's cell as it was.", "In our tests the cohesive energies of 22 transition metals missed by 0.4 eV per atom on average, and a compound carries its elements' errors in proportion.", "The states at the Fermi level are averaged over about 0.1 eV.", "A label such as Sc1 counts that element's sites, in the structure's order.", "The formation energy is relative to hcp Sc (ferromagnetic in r²SCAN, unlike the real metal; the moments lower that metal by about 40 meV per Sc atom), fcc Cu and hcp Zn.", "Our list of phases has no other structure of this formula, so none was compared."], "structure": {"cell": {"a": 8.694, "c": 12.841}, "sites": [["Sc", "3a", 0, 0, 0], ["Sc", "3a", 0, 0, 0.3355], ["Cu", "3a", 0, 0, 0.5672], ["Zn", "3a", 0, 0, 0.7665], ["Zn", "9b", 0.1635, 0.8365, 0.1514], ["Zn", "9b", 0.1642, 0.8358, 0.4998], ["Zn", "9b", 0.1723, 0.8277, 0.8485], ["Zn", "18c", 0.0349, 0.3682, 0.3328]], "relaxed_in": "r²SCAN", "before_relaxation": {"source": "a calculated one from the Alexandria database", "space_group": "R3m", "cell": {"a": 8.825, "c": 13.052}, "sites": [["Sc", "3a", 0, 0, 0], ["Sc", "3a", 0, 0, 0.3372], ["Cu", "3a", 0, 0, 0.5669], ["Zn", "3a", 0, 0, 0.7677], ["Zn", "9b", 0.1633, 0.8367, 0.1507], ["Zn", "9b", 0.1643, 0.8357, 0.5005], ["Zn", "9b", 0.1736, 0.8264, 0.8502], ["Zn", "18c", 0.034, 0.3673, 0.3334]]}}, "values": {"formation_energy_eV_per_atom": -0.208, "energy_above_hull_meV_per_atom": 9, "cohesive_energy_eV_per_atom": 2.08, "band_gap_eV": 0.0, "states_at_fermi_level_per_eV_per_atom": 0.28, "unenhanced_sommerfeld_coefficient_mJ_per_K2_per_mol_of_atoms": 0.66, "density_g_per_cm3": 7.11, "volume_Å3_per_atom": 14.75, "magnetic_order": "none", "dimensions_of_bonding": 3, "is_polar": true, "nearest_neighbours_Å": {"Zn–Zn": 2.47, "Cu–Zn": 2.56, "Sc–Cu": 2.97, "Sc–Zn": 3.0}, "neighbours": {"Sc1": "19 Zn at 3.00 to 3.37 Å", "Sc2": "1 Cu at 2.97 Å and 18 Zn at 3.06 to 3.41 Å", "Cu": "13 Zn at 2.56 to 2.89 Å and 1 Sc at 2.97 Å", "Zn1": "1 Cu at 2.56 Å, 12 Zn (3 at 2.69, 3 at 2.80 and 6 at 2.90 Å) and 1 Sc at 3.00 Å", "Zn2": "8 Zn at 2.47 to 2.68 Å, 1 Cu at 2.77 Å and 3 Sc (1 at 3.14, 1 at 3.20 and 1 at 3.41 Å)", "Zn3": "9 Zn at 2.51 to 2.69 Å, 1 Cu at 2.62 Å and 2 Sc at 3.25 and 3.33 Å [icosahedron]", "Zn4": "9 Zn at 2.47 to 2.80 Å and 3 Sc (1 at 3.13, 1 at 3.24 and 1 at 3.37 Å) [distorted icosahedron]", "Zn5": "9 Zn at 2.51 to 2.90 Å, 1 Cu at 2.89 Å and 2 Sc at 3.06 Å"}, "lowest_mixture_of_other_formulas": [{"formula": "Sc2Zn17", "space_group": "R-3m", "share_of_atoms": 0.541, "formation_energy_eV_per_atom": -0.212, "structure_is_by_analogy": true}, {"formula": "Sc3Zn17", "space_group": "Im-3", "share_of_atoms": 0.322, "formation_energy_eV_per_atom": -0.263, "structure_is_from": "the Materials Project"}, {"formula": "Cu5Zn8", "space_group": "I-43m", "share_of_atoms": 0.137, "formation_energy_eV_per_atom": -0.126, "structure_is_from": "the Materials Project"}], "energy_above_that_mixture_meV_per_atom": 9}, "notes_on_the_results": {"notes": ["The relaxed crystal is itself among the listed phases, one from Alexandria.", "No lower state came from starting with parallel or opposed spins."]}, "run_times": {"relaxation_and_ground_state": ["The learned potential PET-MAD, first guess at the structure, which DFT may not use (19 atoms): 10 s on 4 vCPUs (Intel Xeon).", "r²SCAN single point, 7 runs (19 atoms): from 12 s (112 k-points, light settings) to 57 s (112 k-points, spin-polarised, light settings) on 4 vCPUs, summing to 4.0 min.", "r²SCAN single point, 5 runs: from 17 s (19 atoms, 400 k-points) to 50 s (38 atoms, 56 k-points, spin-polarised, light settings) on 16 vCPUs (AMD EPYC), summing to 2.9 min.", "r²SCAN relaxation (19 atoms, 175 k-points, 4 steps): 20 s on 16 vCPUs (AMD EPYC).", "r²SCAN single point with band energies (19 atoms, 175 k-points, bands at 98 k-points): 28 s on 16 vCPUs (AMD EPYC).", "Together these used 75 vCPU-minutes."]}}